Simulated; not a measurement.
{"material": "amorphous Ga₆₀Sn₄₀ oxide", "nominal_atomic_percent": {"Ga": 22.22, "O": 62.96, "Sn": 14.81}, "how_its_cells_were_made": "The learned potential PET-MAD-S 1.6 cooled 6 melts of about 99 atoms (starting temperature 3300 to 3900 K) at 73 to 85 K/ps, with its pressure corrected to DFT's, to 45% of their starting temperature, and then to 300 K in a few ps. VASP, in r²SCAN+rVV10 without spin, then relaxed each glass's atoms and volume at 0 K. Springs kept the hot anions from pairing. So fast a quench leaves more disorder than a real glass has, and the composition may really crystallise or unmix.", "cell": "Number 2 of 6. One cell's values scatter about the glass's.", "atoms_in_the_cell": {"Ga": 22, "O": 63, "Sn": 15}, "structure": {"method": "A learned potential's quench, last relaxed in r²SCAN+rVV10 by our DFT code.", "cubic_cell_side_angstrom": 10.644, "positions_angstrom": {"Ga": [[5.25, 0.25, 3.63], [9.3, 7.72, 9.87], [2.53, 5.35, 2.82], [4.16, 10.32, 10.31], [9.39, 2.46, 7.65], [7.19, 9.89, 6.14], [4.46, 4.95, 0.28], [5.56, 2.44, 10.27], [9.94, 9.63, 7.42], [5.31, 3.01, 2.76], [7.77, 0.06, 9.44], [10.05, 2.18, 0.25], [5.13, 7.76, 6.97], [1.13, 5.19, 10.57], [8.17, 8.48, 3.62], [2.53, 7.32, 5.69], [10.4, 2.69, 3.47], [1.43, 0.64, 8.35], [8.25, 6.84, 6.71], [7.98, 1.05, 3.31], [6.06, 3.27, 7.57], [7.65, 6.12, 2.05]], "O": [[9.52, 1.79, 2.08], [1.76, 7.05, 7.35], [3.4, 10.19, 8.55], [2.62, 9.26, 0.16], [3.93, 4.38, 3.79], [10.01, 6.37, 5.83], [6.17, 0.84, 9.61], [6.68, 3.67, 9.28], [9.34, 3.06, 9.43], [6.7, 7.33, 7.77], [4.17, 3.83, 9.51], [5.31, 9.08, 0.34], [7.83, 8.97, 9.9], [1.27, 3.88, 3.47], [8.24, 4.6, 1.22], [0.85, 9.51, 8.57], [7.35, 5.52, 5.6], [5.41, 9.59, 6.63], [9.51, 7.84, 7.97], [2.03, 6.83, 10.36], [8.64, 5.34, 7.92], [0.96, 0.95, 0.68], [10.2, 5.92, 9.81], [2.84, 4.54, 1.06], [8.14, 10.36, 7.59], [6.37, 3.49, 4.27], [4.32, 7.65, 8.63], [1.52, 4.67, 8.63], [7.13, 8.05, 2.11], [0.85, 6.13, 2.02], [1.13, 1.38, 4.0], [2.02, 0.76, 6.53], [1.79, 6.29, 4.42], [3.47, 2.2, 2.57], [4.07, 1.39, 0.24], [10.3, 0.93, 7.84], [4.14, 1.16, 4.86], [7.62, 2.6, 6.88], [9.37, 4.31, 3.72], [6.88, 0.08, 4.58], [2.74, 9.14, 5.51], [5.54, 3.65, 1.08], [0.68, 3.5, 0.62], [8.99, 1.95, 4.58], [0.99, 9.4, 2.81], [4.39, 6.91, 5.56], [10.24, 9.54, 5.61], [9.17, 0.52, 10.55], [4.59, 2.02, 7.58], [7.78, 6.64, 10.39], [9.06, 6.94, 3.14], [4.49, 9.39, 3.12], [10.42, 8.51, 0.57], [10.07, 3.73, 6.5], [8.85, 10.06, 2.91], [5.27, 6.52, 0.43], [2.1, 2.12, 9.17], [2.32, 3.59, 6.1], [7.72, 8.26, 5.42], [6.28, 1.38, 2.51], [5.96, 6.09, 3.1], [3.28, 7.08, 2.32], [4.97, 4.52, 6.8]], "Sn": [[0.04, 5.56, 7.58], [6.21, 7.76, 9.73], [1.22, 10.22, 4.82], [2.41, 2.39, 0.73], [10.24, 10.31, 1.48], [10.54, 5.88, 3.91], [5.13, 7.84, 2.12], [1.66, 7.97, 1.43], [5.44, 5.23, 4.92], [8.26, 3.73, 5.29], [3.04, 3.47, 7.91], [8.32, 4.76, 9.87], [3.95, 0.3, 6.71], [2.38, 8.24, 8.95], [2.69, 2.68, 4.41]]}}, "density": {"method": "The volume that VASP's r²SCAN+rVV10 gave after the learned potential's quench.", "known_error": "It was 4% from the measured density (root mean square) in 45 oxide glasses and dense films.", "g_per_cm3": 5.95}, "thermal_conductivity": {"method": "Calculated by the harmonic theory of Allen and Feldman, in r²SCAN+rVV10 without spin, by our plane-wave PAW DFT code. That relaxed the cell's atoms again at its volume, to 0.003 eV/Å, and found its force constants by perturbation theory, at 500 eV and Γ. They were interpolated to 4×4×4 wavevectors, with the long-ranged forces of the Born charges. A mode's diffusivity sums its couplings to the others by the heat flux, and we gave that sum's delta function a Gaussian's standard deviation of 1.1 meV, which is four spacings of the lower half of the modes. The modes have Bose–Einstein statistics, and the structure is frozen at every temperature. Anharmonicity, the long free paths of sound waves, any electrons' heat and a film's interfaces are left out.", "known_error": "It usually reads low, and it failed its check on films. For about 55 bulk oxide glasses at room temperature, it gave a median 0.8 of the measured value, and 0.65 to 1.1 for eight in ten. About a quarter of those were measured as diffusivities, which we multiplied by our own heat capacities. For 19 oxide and nitride films the median was 0.8 too, but that range was 0.5 to 1.6, and it predicted the changes between one laboratory's films no better than assuming none. In–Zn and In–Ga–Zn oxides read 0.45 to 0.75, and no oxide of Hf or Zr could be checked. Other temperatures are nearly unchecked, and the cold values can be much lower still, as Si₃N₄'s was at 100 K.", "at_300_k_w_per_m_k": 0.887, "along_x_y_and_z_at_300_k_w_per_m_k": [0.938, 0.894, 0.828], "by_temperature_w_per_m_k": {"100 K": 0.473, "150 K": 0.638, "200 K": 0.752, "250 K": 0.831, "300 K": 0.887, "400 K": 0.956, "500 K": 0.994, "600 K": 1.02}}, "dielectric_response": {"method": "Perturbation theory in r²SCAN+rVV10 by our DFT code, on a shifted 2×2×2 mesh, with the ions' part from the harmonic modes at Γ. One soft mode can dominate that part in a cell.", "known_error": "These weren't themselves checked against measurements. In 356 oxide cells both constants were a median 2% above those of a method in VASP, whose static constant erred by about 25% against measured oxides. That one was 1.6 to 1.8 times too high for five of nine films with much La or Zr, and only 0.4 to 0.6 of the four highest measured constants, those of Nb₂O₅, SrTa₂O₆, LaLuO₃ and a bismuth borate.", "electronic_dielectric_constant": 3.98, "static_dielectric_constant": 14.0, "mean_born_charges_e": {"Ga": 3.05, "O": -2.04, "Sn": 4.09}}, "run_times": ["r²SCAN+rVV10 relaxation, perturbation theory with a field and Allen–Feldman sums in our DFT code (100 atoms): 616 s on 16 vCPUs (AMD EPYC)."]}